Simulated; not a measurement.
{"formula": "Ti2Ni9Pt", "space_group": "P4/mmm", "property": "electric field gradients and quadrupole couplings", "method": {"name": "r²SCAN", "program": "our DFT code", "known_error": "These runs use our DFT code's usual PAW data, as the ground state did."}, "notes": ["The gradients are for atoms at rest. Vzz is the tensor's principal value of largest size. A coupling is the size of eQVzz/h, for the isotope's tabulated quadrupole moment Q (Stone, IAEA, INDC(NDS)-0833, 2021). A site's number counts its element's sites in the structure's order.", "Spin–orbit coupling is left out, which can move the gradients at and beside Pt. In our tests it moved some heavy elements' by next to nothing, and Bi's in Bi₂Se₃ by over half.", "We haven't compared a gradient at Pt with measurement, so the known error doesn't cover it.", "The gradients are those of the magnetic state, whose order, uneven filling of the orbitals or slight distortion can give a site a gradient or an asymmetry that the structure's symmetry forbids. Where it makes a site's atoms differ, the largest is given. An NQR line leaves out the hyperfine field of that order, which would split it."], "caution": "Some of these results are doubtful; see the notes after them.", "values": {"sites": {"Ti": {"Vzz_1e21_V_per_m2": 0.04, "asymmetry": 0.0, "isotope": "49Ti", "quadrupole_coupling_size_MHz": 0.244, "highest_NQR_line_MHz": 0.052}, "Ni1": {"Vzz_1e21_V_per_m2": 0.67, "asymmetry": 0.0, "isotope": "61Ni", "quadrupole_coupling_size_MHz": 2.62, "highest_NQR_line_MHz": 1.31}, "Ni2": {"Vzz_1e21_V_per_m2": -3.03, "asymmetry": 0.39, "isotope": "61Ni", "quadrupole_coupling_size_MHz": 11.9, "highest_NQR_line_MHz": 6.07}, "Ni3": {"Vzz_1e21_V_per_m2": -3.27, "asymmetry": 0.0, "isotope": "61Ni", "quadrupole_coupling_size_MHz": 12.8, "highest_NQR_line_MHz": 6.4}, "Ni4": {"Vzz_1e21_V_per_m2": 0.81, "asymmetry": 0.18, "isotope": "61Ni", "quadrupole_coupling_size_MHz": 3.17, "highest_NQR_line_MHz": 1.59}, "Pt": {"Vzz_1e21_V_per_m2": -3.06, "asymmetry": 0.0, "Vzz_axis": "along c"}}}, "structure": {"cell": {"a": 3.581, "c": 10.793}, "sites": [["Ti", "2g", 0, 0, 0.3334], ["Ni", "1c", 0.5, 0.5, 0], ["Ni", "2e", 0, 0.5, 0.5], ["Ni", "2h", 0.5, 0.5, 0.3362], ["Ni", "4i", 0, 0.5, 0.1723], ["Pt", "1a", 0, 0, 0]], "relaxed_in": "r²SCAN", "starting_structure": "a calculated one from the Alexandria database"}, "ground_state": {"method": "r²SCAN", "program": "our DFT code", "energy_above_hull_meV_per_atom": 82, "magnetic_order": "ferromagnetic", "kind_of_order_is_decided_in_this_method": false}, "notes_on_the_results": {"notes": ["At Pt, a coarser mesh of k-points changes the gradient by 9%.", "By Löwdin's projections in our DFT code, Pt's d orbitals hold 9.10 electrons, and dxy + dx²−y² − (dxz + dyz)/2 − dz² is −0.03, with z along the axis of Vzz. These counts move charge from anions to cations, so they compare only between sites with like neighbours, and to about 0.03 electron. A positive imbalance makes Vzz more positive, but uneven p orbitals, which aren't counted, often outweigh it.", "The gradient at Pt is what is left of large parts that cancel.", "The gradient at Ni1, Ni2, Ni3 and Ni4 is less sure than the known error says. In our repeats of gradients over 0.3 × 10²¹ V/m² that passed our other checks, our DFT code's and VASP's sizes differed by over a quarter at 17 of 48 sites of Ni, against 4% of the sites of most other elements.", "At Ti, Ni1, Ni2, Ni3 and Ni4, a coarser mesh of k-points may change the gradient by up to a quarter, or by 0.04 × 10²¹ V/m² where it is small.", "The remaining notes are on the crystal's structure and ground state.", "The magnetic order is undecided, since the lowest states are too close to rank with confidence. DFT often gives a metal weak moments that the real one lacks, so this one's may not be real."]}, "run_times": {"this_property": ["Our DFT code, r²SCAN single point with electric field gradients (12 atoms, 1,296 k-points, spin-polarised): 2.8 min on 4 vCPUs (Intel Xeon).", "Our DFT code, r²SCAN single point with electric field gradients on a coarser k-mesh as a check (12 atoms, 588 k-points, spin-polarised): 2.9 min on 4 vCPUs (Intel Xeon).", "Our DFT code, r²SCAN single point (12 atoms, 784 k-points, spin-polarised): 1.8 min on 16 vCPUs (Intel Xeon).", "Together these used 52 vCPU-minutes."]}}